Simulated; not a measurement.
{"formula": "LuNiAl", "space_group": "P-62m", "property": "plasma frequency and Fermi velocity", "method": {"name": "r²SCAN", "program": "The DFT code and BoltzTraP2 26.3.1", "known_error": "In our tests on 28 metals, its plasma frequencies missed the measured ones by 13% in the median and were mostly too high, most of all in the magnets Fe and FeSn, at 1.7 and 2.6 times the measured."}, "notes": ["BoltzTraP2 interpolated the bands from 720 irreducible k-points. The sums over the Fermi surface are at 300 K, without spin–orbit coupling. The plasma frequency is Drude's, unscreened. All electrons are taken to have one mean free path λ, which isn't calculated. Correlations that make electrons heavier are left out.", "The remaining notes are on the crystal's structure and ground state.", "A real form can lie above another if it is made at high pressure or temperature. DFT can also misrank two forms, as r²SCAN puts rutile above anatase, and hcp Co above bcc."], "caution": "The crystal's structure or ground state is in some doubt; see the notes after the results.", "values": {"plasma_frequency_eV": 4.41, "rms_fermi_velocity_1e5_m_per_s": 4.44, "resistivity_times_mean_free_path_1e-16_ohm_m2": 12.0, "lowest_plasma_frequency_eV": 3.62, "highest_plasma_frequency_eV": 5.67, "resistivity_times_mean_free_path_along_best_axis_1e-16_ohm_m2": 7.35, "resistivity_times_mean_free_path_along_worst_axis_1e-16_ohm_m2": 17.6}, "structure": {"cell": {"a": 6.859, "c": 3.752}, "sites": [["Lu", "3f", 0.4158, 0, 0], ["Ni", "1a", 0, 0, 0], ["Ni", "2d", "1/3", "2/3", 0.5], ["Al", "3g", 0.761, 0, 0.5]], "relaxed_in": "r²SCAN", "starting_structure": "a calculated one from the Materials Project"}, "ground_state": {"method": "r²SCAN", "program": "dft", "energy_above_hull_meV_per_atom": 11, "magnetic_order": "none"}, "notes_on_the_results": {"notes": ["The plasma frequency is 3.62 eV in the ab plane and 5.67 along c, with a root mean square of 4.41. On their own k-mesh, these sums have 0.64 states per eV and atom at the Fermi level.", "The resistivity times λ is 17.6 × 10⁻¹⁶ Ω m² in the ab plane and 7.35 along c, with a harmonic mean of 12.0.", "The remaining notes are on the crystal's structure and ground state.", "The crystal lies 11 meV per atom above another structure of this formula, one built by analogy with a form of LuNiGa, in space group Pnma."]}, "run_times": {"this_property": ["r²SCAN single point with band energies (9 atoms, 396 k-points, bands at 56 k-points): 23 s on 4 vCPUs (AMD EPYC).", "r²SCAN single point with band energies, 6 runs (9 atoms, 396 k-points): from 13 s (bands at 140 k-points) to 29 s (bands at 720 k-points) on 16 vCPUs (AMD EPYC), summing to 2.1 min.", "BoltzTraP2, band interpolation and Boltzmann transport, 4 runs (9 atoms, 6 bands): from 4 s (56 irreducible k-points) to 13 s (720 irreducible k-points) on 4 vCPUs (AMD EPYC), summing to 27 s.", "Together these used 36 vCPU-minutes."]}}